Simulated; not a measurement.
{"formula": "Pb4VO5(BO3)", "space_group": "P2_1/c", "property": "effective masses", "method": {"name": "r²SCAN without spin–orbit coupling or phonons, as the bare bands' conductivity masses, averaged over each edge's carriers at 300 K", "program": "The DFT code and BoltzTraP2 26.3.1"}, "notes": ["A carrier's mass is the harmonic mean over directions.", "The distance to the next band is the least at one k-point, among the states within 0.1 eV of the edge.", "Spin–orbit coupling on its heavy atoms can change the masses markedly.", "Coordinates of k are in the reciprocal axes of the conventional cell.", "The remaining notes are on the crystal's structure and ground state.", "In our tests on thirteen oxides of pentavalent V, the gap in r²SCAN was from 13% narrower than the measured one to 30% wider, and more often wider.", "With spin–orbit coupling a gap in r²SCAN is usually too narrow, so it needn't be nearer the real one than the gap without."], "caution": "Some of these results are doubtful; see the notes after them.", "structure": {"cell": {"a": 10.442, "b": 7.143, "c": 12.964, "beta": 113.03}, "sites": [["Pb", "4e", 0.0433, 0.1908, 0.4229], ["Pb", "4e", 0.2555, 0.0103, 0.798], ["Pb", "4e", 0.2639, 0.5142, 0.7685], ["Pb", "4e", 0.3558, 0.7297, 0.0669], ["V", "4e", 0.3965, 0.2453, 0.1003], ["B", "4e", 0.037, 0.7378, 0.3584], ["O", "4e", 0.0251, 0.1285, 0.5982], ["O", "4e", 0.036, 0.0952, 0.2106], ["O", "4e", 0.1783, 0.7496, 0.8831], ["O", "4e", 0.2045, 0.7122, 0.1653], ["O", "4e", 0.2834, 0.0612, 0.0856], ["O", "4e", 0.3145, 0.0995, 0.4943], ["O", "4e", 0.429, 0.1406, 0.7229], ["O", "4e", 0.4492, 0.6707, 0.4046]], "relaxed_in": "r²SCAN", "starting_structure": "a calculated one from the Materials Project"}, "values": {"electron_mass_mₑ": 5.0, "electron_masses_by_direction_mₑ": {"along b": 3.6, "at 4° from the normal to the bc plane": 5.3, "at 4° from c": 7.4}, "electron_density_of_states_mass_mₑ": 7.7, "effective_density_of_conduction_states_at_300_K_per_cm3": 5.3e+20, "conduction_bottom_at": "near k = (0.5, 0.23, 0)", "distance_to_the_next_conduction_band_eV": 0.0, "hole_mass_mₑ": 3.7, "hole_masses_by_direction_mₑ": {"at 9° from a": 2.1, "along b": 5.8, "at 9° from the normal to the ab plane": 6.4}, "hole_density_of_states_mass_mₑ": 4.9, "effective_density_of_valence_states_at_300_K_per_cm3": 2.7e+20, "valence_top_at": "near k = (0.5, 0.23, 0)", "distance_to_the_next_valence_band_eV": 0.0}, "ground_state": {"method": "r²SCAN", "program": "dft", "energy_above_hull_meV_per_atom": 0, "magnetic_order": "none"}, "notes_on_the_results": {"notes": ["HSE06 puts the conduction bottom at Γ, so the electrons' masses may differ from these.", "With spin–orbit coupling the conduction bottom is at Γ, so the electrons' masses may differ from these.", "The remaining notes are on the crystal's structure and ground state.", "The ground state's band edges weren't searched for again with spin–orbit coupling, so its gap with that may be too wide."], "on_the_method": {"known_error": "We have no test on bands as narrow as its electrons' and holes', whose masses depend strongly on the functional, and whose real carriers often hop as small polarons."}}, "run_times": {"this_property": ["r²SCAN single point with band energies, 6 runs (56 atoms, 12 k-points): from 19 s (bands at 26 k-points) to 7.0 min (bands at 320 k-points) on 16 vCPUs, summing to 16 min.", "BoltzTraP2, band interpolation and Boltzmann transport (56 atoms, 19 bands, 434 irreducible k-points): 5 s on 4 vCPUs (Intel Xeon).", "Together these used 4.3 vCPU-hours."]}}